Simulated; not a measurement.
{"fragment": "HCl", "formula": "HCl", "covered_by": "Cl*, 16 in the cell, or 11.4 a nm²", "face": "Al₃Ti(110)", "about": "Part of a network of reactions for the thermal atomic layer deposition of Al3Ti on itself. The slab was cut from the crystal at rev-vdW-DF2's lattice (a = 3.833, c = 8.610 Å), and is 8.1 Å thick, with its lowest 57% of atoms held and Al outermost. In rev-vdW-DF2 it had the lowest surface energy of 23 endings of 9 low-index faces that aren't polar, each in its smallest cell, at chemical potentials midway between those of the film's equilibria with its two neighbouring solids. In rev-vdW-DF2's tests of this slab with Cl, CO and an adatom, a finer k-mesh than the energies' moved an energy of adsorption by up to 0.03 eV (1.9%), a wider cell (where the site was the same) by 0.007 eV (0.5%), and more held layers by 0.07 eV (4.5%), where the percentages are of those energies' mean size.", "method": "Plane-wave PAW DFT in our DFT code. rev-vdW-DF2 made the structures and vibrations, from starts that learned potentials proposed, and r²SCAN+rVV10, optB88-vdW and RPBE are single points on those structures. optB88-vdW is close kin to rev-vdW-DF2, so their agreement shows little. RPBE has no dispersion, so it binds large fragments too weakly, to the slab and to each other. A star marks what is adsorbed. Energies are electronic, with no zero-point energy unless they say so. PET-MAD ran with D3 dispersion. The slab is Al66Ti18, with its lowest 48 atoms held, in a cell of 1.40 nm² by 25 Å, with a dipole correction. Its k-mesh is 2×2 shifted for structures and 3×3 shifted for energies, which are extrapolated from a Gaussian smearing of 0.2 eV. Each energy had a search for lower electronic states. rev-vdW-DF2's also tested for a magnet, and the other methods have spin only where it found one. In a bond or a structure the slab's atoms are marked (s) and the layer's (l), and z is from the slab's highest atom under the layer alone. Atoms count as bonded within 1.22 times the sum of their covalent radii plus 0.1 Å, and hollows of different stacking aren't told apart. Wavenumbers are with the slab held still, so by the reduced mass the stretch of a bond to one of its atoms is too low, by up to about half where that atom is much the lighter. The layer is held still too, so the stretch of a heavy atom's bond to one of its light atoms can be several times too low. The layer's copies are spectators, and whatever the equation names is added to them. Every structure has that same count, which stay whole on the slab but are arranged anew, and its energy is taken against the layer alone, as its own search arranged it, which needn't be the lowest way. What is added can squeeze the spectators into the rest of a small cell, which can cost more than on a wide face at this coverage. Only a metal atom that is added, bare or in a complex, may bond to spectators, and not if one of its ligands is their like. Any other bond to one counts as another species, and so as another step. Whether such a layer would form, or last at a process's temperature, isn't tested here.", "the_layer_alone_in_rev-vdW-DF2": {"copies_by_their_bonds": {"Cl to 2 Al": 8, "Cl to 1 Al": 3, "Cl to 2 Al and 1 Ti": 3, "Cl to 3 Al and 1 Ti": 2}, "it_rebuilds_the_face": "It moves atoms of the slab by up to about 1.7 Å."}, "known_errors": ["Against 9 binding energies of H, O and small molecules on Ru, Rh and Ir, derived from measurements, the mean absolute error was 0.33 eV (29% of the mean size) in rev-vdW-DF2, 0.49 (43%) in r²SCAN+rVV10, 0.33 (29%) in optB88-vdW and 0.29 (25%) in RPBE. In rev-vdW-DF2, all of them were too strong. RPBE's error is mostly that of NH₃ and two alkanes, which it binds too weakly or not at all. In rev-vdW-DF2, 7 differences between them of over 0.2 eV (0.61 on average) were 25% off, and 100% had the right sign. So rev-vdW-DF2 missed our pass mark (0.2 eV and 25%, with differences under 50% off and 85% right in sign). Trends between faces are barely tested. No measured case had a halogen, a precursor or a large ligand, or was on Mo or a compound.", "That check is of clean faces. Among spectators only two values were checked, water's binding among O on Ru and CO's barrier to burning among O on Rh (with 0.44 of a layer, against the measured 0.5), and the mean absolute error was 0.18 eV (20% of the mean size) in rev-vdW-DF2, 0.33 (37%) in r²SCAN+rVV10, 0.18 (21%) in optB88-vdW and 0.27 (30%) in RPBE. These are too few for a pass.", "A lower arrangement may exist. A fragment that is no step's reactant has seldom had such a start.", "Of 161 random states and tops on covered faces, a search twice as long from another seed found one lower by over 0.1 eV for 29 (18%), by 1.12 eV at most, and only a higher one for 25. It found one for 1 of the 2 that had none.", "In 14 random cases with no spin in the narrower cells, VASP's r²SCAN+rVV10 gave the saddles' heights over their two ends within 0.008 eV of this program's on average (1.0% of their mean size), and 0.04 eV at worst."], "search": "The learned potential PET-MAD relaxed 124 starts, and then 64 changes to the lowest. Some were set aside, as one of the slab's atoms left its site (49 starts); a spectator rose out of contact with the slab (3 starts); it bonded to a spectator (2 starts); it broke up (1 start). Another learned potential relaxed the lowest again. DFT relaxed 4 of the proposed structures.", "reaction": "HCl(g) → HCl*", "its_energy_eV": {"covered": {"rev-vdW-DF2": -0.26, "r²SCAN+rVV10": -0.27, "optB88-vdW": -0.31, "RPBE": 0.04, "range": "0.35 eV, 159% of their mean size (0.05 eV without RPBE)", "signs": "differ, but only by RPBE's"}, "clean": {"rev-vdW-DF2": -0.25, "r²SCAN+rVV10": -0.24, "optB88-vdW": -0.27, "RPBE": -0.03}}, "rise_from_the_clean_face_eV": {"rev-vdW-DF2": -0.01, "r²SCAN+rVV10": -0.03, "optB88-vdW": -0.04, "RPBE": 0.07, "range": "0.11 eV, of values near zero (0.03 eV without RPBE)", "signs": "differ, but only by RPBE's"}, "in_rev-vdW-DF2": {"bonded": "it lies clear of the slab", "bonded_on_the_clean_face": "no bond to the slab", "bonds_to_the_slab_Å": "none, and the nearest contact is 3.85 Å", "own_bonds_Å": {"Cl1–H2": 1.3}, "bader_charge_e": -0.02, "bader_charges_e": {"Cl1": -0.32, "H2": 0.3}, "work_function_eV": {"the_layer_alone": 5.26, "with_it": 5.4}, "wavenumbers_cm-1": "41 52 65 299 344 2663", "to_the_nearest_spectators_Å": ["H2–Cl(l) 2.37", "Cl1–Cl(l) 3.66", "Cl1–Cl(l) 3.68"], "structure_Å": "Cl1 0.00 0.00 3.39; H2 -0.79 0.92 2.90; Cl(l) -1.95 2.73 1.91; Cl(l) -1.80 -2.32 1.20; Cl(l) 1.60 2.36 1.07"}, "doubts": ["Some of these results are doubtful; see the notes after them."], "notes_on_the_results": {"doubts": ["HCl*, with the layer, moves an atom of the slab by about 2.25 Å, so it doesn't simply lie on the face as that was cut.", "In rev-vdW-DF2 3 of 4 starts of HCl* didn't stay as they were. The lowest of those moved an atom of the surface by 2.6 Å, 1.30 eV below the given state, which may be short-lived."]}, "run_times": ["a search for a fragment's layers with the learned potential PET-MAD (108 atoms): 3,457 s on 16 vCPUs (AMD EPYC).", "anneals by molecular dynamics, and relaxations with a learned potential, and not DFT (100 atoms): 93 s on one shared H100.", "relaxations with a learned potential, and not DFT, 2 runs (100 to 102 atoms): 1 to 4 s each on one shared H100.", "rev-vdW-DF2 relaxation of a slab in our DFT code, 9 runs (100 to 102 atoms): 66 to 362 s each on 16 vCPUs (AMD EPYC, Intel Xeon).", "rev-vdW-DF2 single point on a slab in our DFT code, with a search for lower electronic states, 5 runs (100 to 102 atoms): 20 to 608 s each on 16 vCPUs (AMD EPYC, Intel Xeon).", "a search for a fragment's poses with the learned potential PET-MAD (86 atoms): 90 s on 16 vCPUs (AMD EPYC).", "a search for a fragment's poses among spectators with the learned potential PET-MAD (102 atoms): 893 s on 16 vCPUs (AMD EPYC).", "r²SCAN+rVV10 single point on a slab in our DFT code, with a search for lower electronic states, 3 runs (100 to 102 atoms): 136 to 466 s each on 16 vCPUs (AMD EPYC, Intel Xeon).", "optB88-vdW single point on a slab in our DFT code, with a search for lower electronic states, 3 runs (100 to 102 atoms): 35 to 53 s each on 16 vCPUs (AMD EPYC).", "RPBE single point on a slab in our DFT code, with a search for lower electronic states, 3 runs (100 to 102 atoms): 30 to 60 s each on 16 vCPUs (AMD EPYC, Intel Xeon).", "rev-vdW-DF2 force constants of an adsorbate by finite differences in our DFT code (102 atoms): 137 s on 16 vCPUs (AMD EPYC)."]}